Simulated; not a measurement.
{"property": "XPS core-level shifts at a defect", "host": "hexagonal La₂O₃", "formula": "La2O3", "space_group": "P-3m1", "defect": "Cu on a site of La", "symbol": "Cu_La(0)", "charge": 0, "series": ["Core-level shifts of the host's atoms around a guest on a site of La in hexagonal La₂O₃"], "method": "Every value is calculated by DFT, and not measured, in the plane-wave PAW program VASP 6.6.1. The cell has 120 sites, on a lattice from r²SCAN in our DFT code, with one mean-value k-point, a cutoff of 410 eV, a finer grid for the density than usual and the PAW files Cu, La and O. The start is the lowest state of this charge in an earlier search of many sites, shapes and spins, in r²SCAN and HSE06. Its relaxation is in the meta-GGA r²SCAN, as a closed shell. That state's bonds, charges and core levels are used to choose at most three atoms, within 5.5 Å of the defect. On that structure, r²SCAN, the screened hybrid HSE06 and the GGA PBEsol give each one's binding energy as the difference of two total energies (ΔSCF), without and with a whole core hole. Its electron leaves the cell, the valence electrons relax, and the atoms and the other core electrons are held. The hole has no spin, and there is no spin–orbit coupling. Such an energy holds a constant of the PAW file, so only its shift is given, from a reference in the same supercell. Our own code aligns each cell with the perfect one by its far atoms' core levels, and takes out the potential of a charged defect's images, as Kumagai and Oba's point charges (Phys. Rev. B 89, 195205) in the crystal's calculated static permittivity. Bader charges are from critic2, with the smooth valence density summed in the whole density's basins, so they can differ from all-electron ones. The warm-ups start from neutral atoms' density, which in a charged cell draws a harmless warning from VASP's mixer (BRMIX).", "definitions": "A positive shift is to a higher binding energy. It's that between two peaks of one sample, with one Fermi level, in the limit of few defects. A defect that moves the Fermi level also moves all the peaks together, which isn't counted. A charged defect's own potential is counted, with no screening by free carriers or by a nearby defect of the other sign. The initial-state part is from the Kohn–Sham core level in the ground state, and the screening part is the rest, which is negative where the electrons screen the hole better than at the reference. The final state is the one that an SCF with a closed shell reached, and there are no satellites, widths or intensities. Few atoms lie beside a dilute defect, so a shift doesn't show that its peak could be seen. A small v is a vacancy.", "lab_check": "This method missed its lab check, whose mark was a mean miss of 25%. On 36 shifts of a host's atom with one or two known bonds changed, r²SCAN's mean miss was 0.63 eV, or 56% of the measured shifts' mean size (59% in HSE06 and 52% in PBEsol). Of the 34 that were measured at 0.3 eV or more, it gave 33 the right sign and 1 almost no shift, but it gave the smaller shift of Si–H in silicon the wrong sign. All are lines of O, C, Si, Ge or As, so no metal's line was checked, and none was measured at a lone defect in a bulk crystal. They are of the same bond at a surface, at an interface or in a film, where its strain, screening and charge differ. Our shift was too large in 13 of the 14 where our defect was charged (mostly O–H), and too small in 15 of the 22 where it was neutral. On 6 shifts between two forms of a guest, mostly in heavily doped or implanted samples, r²SCAN's mean miss was 2.55 eV (89%), with every sign right. Most of that miss is from two shifts in SiO₂ between forms of opposite charge, which it made about 2.5 times too large.", "known_error": "In our tests in r²SCAN, a cell about twice as large moved 35 shifts at 16 charged defects by a mean 0.02 eV (1.5% of their mean size) and at most 0.08, and 12 shifts at 6 neutral ones by a mean 0.04 eV (6%) and at most 0.15, at a deep defect in silicon. A cutoff of 600 eV with harder PAW files for the light elements moved 20 shifts by a mean 0.01 eV (0.7%). Like atoms' core levels in the perfect cells differ by up to 0.04 eV, and mostly by under 0.01, so a shift of under 0.1 eV means little. Searching 47 defects again, with three times the random moves, found a state that was over 0.1 eV lower at 5 of their 154 stable charges (3%), all in oxides.", "lines": [{"line": "Cu 2p", "atom": "Cu1", "which": "the defect's own Cu", "neighbours_in_r²SCAN": "4 O at 1.84 to 1.90 Å and 2 La at 3.21 Å", "Bader_charge_in_r²SCAN_e": 1.17, "against": "the line of Cu_La(-2) in the same crystal", "no_value": {"r²SCAN": "With the core hole, the far atoms feel about half of the usual charge or less, by a rough test of ours. So unless a filled defect level is only polarised, the valence band may have given the defect much of an electron, leaving a hole spread over the cell, whose energy this cell can't give."}}, {"line": "O 1s", "atom": "O5", "which": "the O whose bonds the defect changes most, or one of several such, which is on or near a site of its own, 1.9 Å from the nearest part of the defect", "neighbours_in_r²SCAN": "1 Cu at 1.90 Å and 5 La at 2.67 to 3.25 Å", "Bader_charge_in_r²SCAN_e": -1.22, "against": "the line of O on the same kind of site in the perfect crystal", "shift_eV": {"r²SCAN": 0.63, "HSE06": 0.69, "PBEsol": 0.58}, "shift_from_the_mean_line_of_all_its_sites_eV": {"r²SCAN": 0.37, "HSE06": 0.42, "PBEsol": 0.32}, "agreement_between_methods": "The three methods agree on the sign. They span 0.11 eV, or 17% of their mean size.", "parts_in_r²SCAN_eV": {"initial_state": 0.94, "screening": -0.31}, "alignment_and_images_included_in_r²SCAN_eV": -0.14, "reference_sites_in_r²SCAN": [{"is_this_atom's": true, "share": 0.33, "neighbours": "6 La at 2.73 Å", "Bader_charge_e": -1.44, "shift_from_the_mean_eV": -0.27}, {"share": 0.67, "neighbours": "4 La at 2.37 to 2.45 Å", "Bader_charge_e": -1.37, "shift_from_the_mean_eV": 0.13}]}, {"line": "O 1s", "atom": "O6", "which": "of the O at and around the defect, the one with the largest negative initial-state shift, which is on or near a site of its own, 2.5 Å from the nearest part of the defect", "neighbours_in_r²SCAN": "3 La at 2.27 to 2.33 Å", "Bader_charge_in_r²SCAN_e": -1.33, "against": "the line of O on the same kind of site in the perfect crystal", "shift_eV": {"r²SCAN": -0.47, "HSE06": -0.52, "PBEsol": -0.48}, "shift_from_the_mean_line_of_all_its_sites_eV": {"r²SCAN": -0.34, "HSE06": -0.38, "PBEsol": -0.35}, "agreement_between_methods": "The three methods agree on the sign. They span 0.05 eV, or 10% of their mean size.", "parts_in_r²SCAN_eV": {"initial_state": -0.44, "screening": -0.03}, "alignment_and_images_included_in_r²SCAN_eV": -0.14, "reference_sites_in_r²SCAN": [{"share": 0.33, "neighbours": "6 La at 2.73 Å", "Bader_charge_e": -1.44, "shift_from_the_mean_eV": -0.27}, {"is_this_atom's": true, "share": 0.67, "neighbours": "4 La at 2.37 to 2.45 Å", "Bader_charge_e": -1.37, "shift_from_the_mean_eV": 0.13}]}], "structure_in_r²SCAN": {"shape": "One Cu lies between the sites, with 4 O at 1.84 to 1.90 Å and 2 La at 3.21 Å. A 7-fold site of La is empty, 1.09 Å from the Cu.", "largest_force_eV_per_Å": 0.03, "nearest_and_most_shifted_atoms": {"columns": "atom, x, y and z (Å from the defect's middle), Bader charge (e), and initial-state shift (eV; Cu 2p, La 3d and O 1s) from its own site in the perfect crystal, or for one of the defect's own atoms from its reference", "rows": ["Cu1 -0.424 -0.236 -0.248 +1.17 +4.26", "O2 -1.446 1.296 -0.341 -1.20 +0.70", "O3 0.388 -1.890 -0.360 -1.20 +0.69", "O4 0.281 0.175 -1.938 -1.20 +0.70", "O5 -1.333 -0.765 1.339 -1.22 +0.94", "O6 2.536 1.444 -0.398 -1.33 -0.44", "O7 0.402 2.819 1.897 -1.41 -0.31", "O8 2.655 -1.120 1.888 -1.41 -0.31", "La9 -1.576 -3.192 0.244 +2.09 +0.06", "La10 -3.563 0.242 0.253 +2.09 +0.03", "La11 0.409 -2.034 -2.904 +2.09 -0.01", "La12 -1.570 1.395 -2.900 +2.10 -0.04", "O13 -3.537 -2.034 -0.398 -1.37 +0.03", "O14 0.459 0.230 3.865 -1.37 -0.01", "La15 -1.437 1.435 3.151 +2.12 +0.14", "O16 -3.516 0.257 -2.160 -1.37 +0.07", "La17 0.425 4.804 3.272 +2.09 -0.33", "La18 4.387 -2.047 3.287 +2.09 -0.35"]}, "references": {"Cu_La(-2)": "One Cu lies between the sites, with 2 O at 1.85 Å and 2 La at 3.20 to 3.22 Å. A 7-fold site of La is empty, 1.07 Å from the Cu. Of the host's other atoms, these have drawn together: O–La from 3.68 to 2.59 Å."}, "primitive_cell_Å": ["3.9352 0.0000 0.0000", "-1.9676 3.4080 0.0000", "0.0000 0.0000 6.1270"], "supercell_matrix": [[2, 4, 0], [2, -2, 0], [-1, -2, -2]], "nearest_image_Å": 13.6}, "run_times": ["r²SCAN relaxation in VASP, with core levels and a triplet's single point, 2 runs (120 atoms): 2,874 to 4,086 s each on 16 vCPUs (AMD EPYC).", "r²SCAN relaxation of the perfect cell in VASP, with core levels (120 atoms): 924 s on 16 vCPUs (AMD EPYC).", "r²SCAN single point in VASP, for Bader charges, with no result: 3,294 s on 16 vCPUs (AMD EPYC).", "r²SCAN single point in VASP, and its Bader charges in critic2 (120 atoms): 334 s on 32 vCPUs (AMD EPYC).", "r²SCAN single point in VASP, and its Bader charges in critic2, 2 runs (120 atoms): 1,081 to 1,315 s each on 16 vCPUs (AMD EPYC).", "r²SCAN single points without a core hole and with each, in VASP, from a semilocal warm-up, 3 runs (120 atoms): 770 to 4,284 s each on 16 vCPUs (AMD EPYC, Intel Xeon).", "HSE06 single point without a core hole, in VASP, from a semilocal warm-up, 2 runs (120 atoms): 1,897 to 1,922 s each on 16 vCPUs (AMD EPYC).", "HSE06 single point with a core hole, in VASP, from a semilocal warm-up, 4 runs (120 atoms): 1,805 to 2,323 s each on 16 vCPUs (AMD EPYC).", "PBEsol single points without a core hole and with each, in VASP, from a semilocal warm-up, 2 runs (120 atoms): 660 to 1,022 s each on 16 vCPUs (AMD EPYC).", "PBEsol single point without a core hole, in VASP, from a semilocal warm-up (120 atoms): 240 s on 16 vCPUs (AMD EPYC)."]}